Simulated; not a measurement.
{"formula": "Lu3AlO6", "space_group": "Cmc2_1", "property": "point defect", "of": {"defect": "interstitial Lu"}, "method": {"name": "DD-RSH-CAM supercell at one k-point, with the atoms held where r²SCAN left them after a search in PBEsol, and corrected for its size", "program": "VASP 6.6.1, with our DFT code for the band gap and the permittivities, and pydefect 0.10.1 for the correction"}, "notes": ["Charges from +3 to −3 were calculated, in a supercell of 80 atoms whose images lie 10.1 Å apart. There, at one mean-value k-point, away from Γ, VASP relaxed 23 defect structures with PBEsol, and then, with r²SCAN, the best at each charge that the defect held. A relaxation stops, often at its first step in the second functional, once it is predicted to gain under 4 meV more in the first or 8 meV in the second, and that gain is counted. One that runs out of steps may have up to 50 meV left. The size correction (after Kumagai and Oba) uses a static permittivity of 12.8 to 13.6 by axis.", "Each charge's spin was chosen at a k-point that splits degenerate levels, and in PBEsol unless another came close there, so a higher one may be the true one. Only its likeliest places were calculated, so a lower one may have been missed. Only the nearest neighbours are listed, so longer bonds may be left out.", "The remaining notes are on the crystal's structure and ground state.", "The gap in r²SCAN is typically 20 to 30% too narrow, by our tests."], "caution": "Some of these results are doubtful; see the notes after them.", "values": {"host_band_gap_eV": 7.25, "stable_charges": [3, 1, 0, -2], "transition_levels": [{"charges": "+3/+1", "above_valence_band_eV": 5.07, "below_conduction_band_eV": 2.17}, {"charges": "+1/0", "above_valence_band_eV": 6.73, "below_conduction_band_eV": 0.52}, {"charges": "0/-2", "above_valence_band_eV": 6.8, "below_conduction_band_eV": 0.45}]}, "structure": {"cell": {"a": 8.642, "b": 10.806, "c": 5.269}, "sites": [["Lu", "4a", 0, 0.1023, 0], ["Lu", "8b", 0.192, 0.3947, 0.0486], ["Al", "4a", 0, 0.3049, 0.5818], ["O", "4a", 0, 0.2852, 0.2499], ["O", "4a", 0, 0.4572, 0.7091], ["O", "8b", 0.1553, 0.2367, 0.7508], ["O", "8b", 0.1609, 0.0178, 0.2749]], "relaxed_in": "r²SCAN", "starting_structure": "a calculated one from the Materials Project"}, "ground_state": {"method": "r²SCAN", "program": "our DFT code", "energy_above_hull_meV_per_atom": 30, "magnetic_order": "none"}, "notes_on_the_results": {"notes": ["VASP then ran DD-RSH-CAM on seven of the defect's structures and on the perfect cell, with the atoms held. Those are the states that were stable in r²SCAN or might become so, and the hybrid hasn't tested any other charge. The valence-band top is the perfect cell's highest level, moved by r²SCAN's step from its k-point to the true top, and the gap of 7.2 eV is DD-RSH-CAM's by our DFT code. DD-RSH-CAM's share of exact exchange falls from 100% at short range to 26% at long range, which is the inverse of the crystal's electronic permittivity, and is half way between at 0.3 Å.", "As the Fermi level rises through the gap, the defect's charge goes from +3 to +1, then 0, then −2. (+3/+1) lies 5.07 eV above the valence-band top and 2.17 eV below the conduction-band bottom. It takes more than one electron at once (negative U), and there the charge +2 lies 0.13 eV higher. (+1/0) lies 6.73 eV above the valence-band top and 0.52 eV below the conduction-band bottom. (0/−2) lies 6.80 eV above the valence-band top and 0.45 eV below the conduction-band bottom. It takes more than one electron at once (negative U), and there the charge −1 lies 0.56 eV higher.", "Counting from the valence-band top, the study from r²SCAN's energies, in HSE06's gap of 5.8 eV, has (+3/+1) at 3.99 eV; (+1/0) at 5.32 eV; (0/−2) at 5.50 eV. That puts (+3/+1) 1.80 eV, (+1/0) 0.47 eV and (0/−2) 0.29 eV below HSE06's conduction-band bottom.", "At a charge of +3, it has 7 O at 2.13 to 2.27 Å and 1 Al at 2.49 Å. At a charge of +1, it has 5 O at 2.02 to 2.34 Å, and one Al atom has moved 1.6 Å away from it. At a charge of 0, with one unpaired electron and 64% of the atoms' spin on four Lu, it has 5 O at 2.03 to 2.33 Å, and one Al atom has moved 1.5 Å away from it. At a charge of −2, with one unpaired electron and 60% of the atoms' spin on two Lu, it has 7 O at 2.18 to 2.37 Å, and one Al atom has moved 1.0 Å away from it.", "In the study in r²SCAN, the last electron at a charge of −2 is bound hardly more deeply, if at all, than one that traps itself in the perfect crystal, which gains 0.30 eV with its self-interaction avoided. So it may belong or pass to the host, and that charge may not be stable. In our tests on nine oxides of Zn, Cd or main-group metals, DD-RSH-CAM's gap was always wider than the measured one, by 0.7 eV on average. So this gap may be too wide, and levels may lie nearer one edge or both than is given."], "on_the_method": {"known_error": "This sort of defect wasn't checked systematically, but donors' levels deeper than 0.1 eV were 0.4 eV from measured ones on average, and anion vacancies' 0.2 eV."}}, "run_times": {"this_property": ["Our DFT code, r²SCAN DFPT permittivity and Born charges with their ground state (20 atoms, 48 k-points, further k-points of its own for the field's response): 24 s on 16 vCPUs (AMD EPYC).", "Our DFT code, RPA@r²SCAN dielectric matrix at one q-point with its ground state (20 atoms, 2 k-points, 1,026 empty bands, 150 eV screening cutoff): 15 s on 16 vCPUs (AMD EPYC).", "Our DFT code, DD-RSH-CAM single point (20 atoms, 36 k-points): 99 s on 16 vCPUs (Intel Xeon).", "Our DFT code, DD-RSH-CAM's screened stand-in single point with band energies (20 atoms, 36 k-points, bands at 1 k-point): 88 s on 16 vCPUs (AMD EPYC).", "Our DFT code, r²SCAN single point (20 atoms, 48 k-points): 12 s on 4 vCPUs (AMD EPYC).", "Our DFT code, HSE06 single point with band energies (20 atoms, 36 k-points, bands at 1 k-point): 77 s on 16 vCPUs (AMD EPYC).", "Our DFT code, r²SCAN single point with band energies (20 atoms, 90 k-points, bands at 4 k-points): 28 s on 4 vCPUs (AMD EPYC).", "Our DFT code, r²SCAN DFPT Γ-point phonons, permittivity and Born charges with their ground state (20 atoms, 48 k-points, further k-points of its own for the field's response): 64 s on 16 vCPUs (AMD EPYC).", "pydefect, finite-size charge corrections, 32 runs: 1 to 4 s each on 4 vCPUs, summing to 80 s.", "Its runs, timed or not, include those on the perfect crystal, and the semilocal search for the defect's structures."]}}